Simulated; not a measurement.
{"formula": "ZnCN2", "space_group": "I-42d", "property": "core-level shift in X-ray photoemission", "of": {"line": "Zn 2p", "reference": "zinc, in space group 194"}, "method": {"name": "r²SCAN without spin–orbit coupling, with a core electron taken out of one atom in a supercell of 48 atoms, and the valence electrons relaxed (ΔSCF). Our own script subtracts the reference crystal's result", "program": "VASP 6.6.1, with our DFT code and pydefect 0.10.1 for a charged supercell's images", "known_error": "In our tests on 31 lines of mostly covalent crystals with a gap and no oxygen or halogen, it missed the measured shifts by 0.3 eV on average, usually too high, and by about 0.9 in diamond, AlN and ZnS, while in ionic oxides most shifts were about 1 eV too high."}, "notes": ["The hole leaves the supercell charged. The screening part includes a correction of +0.72 eV for its periodic images, with the electrons' permittivity of 2.9 to 4.6 that our DFT code gives in r²SCAN.", "Counted from the valence band's top, as the known error's measurements of such crystals are too, a shift tells as much of that top as of the atom's charge. Counted from the Fermi level, as most spectra are, the line would lie higher by up to that top's real distance from the conduction band. The top is r²SCAN's, whose error differs between kinds of state, so a small shift between two crystals with unlike tops may be the functional's.", "A positive shift is a higher binding energy than the reference's. The initial-state part is from the level's depth in the ground state, and the screening part is positive where the hole is screened less well than in the reference. Satellites, vibrations and surfaces are left out.", "The level's depth is from the crystal's own cell, and the screening part from two runs of the supercell with the same settings, with the hole and without. There the hole's atom is a species of its own, and the others may have softer PAW files.", "The reference was calculated at its measured structure.", "The remaining notes are on the crystal's structure and ground state.", "The gap in r²SCAN is typically 20 to 30% too narrow, by our tests."], "caution": "The crystal's structure or ground state is in some doubt; see the notes after the results.", "values": {"binding_energy_from_the_valence_band_top_eV": 1020.51, "binding_energy_shift_eV": -1.29, "initial_state_part_eV": -3.19, "screening_part_eV": 1.9, "counted_from": "the valence band's top", "reference_counted_from": "the Fermi level"}, "structure": {"cell": {"a": 8.786, "c": 5.411}, "sites": [["Zn", "8d", 0.0464, 0.25, 0.125], ["C", "8d", 0.5685, 0.25, 0.125], ["N", "16e", 0.0723, 0.6912, 0.4202]], "relaxed_in": "r²SCAN", "starting_structure": "a measured one from the Crystallography Open Database"}, "ground_state": {"method": "r²SCAN", "program": "our DFT code", "energy_above_hull_meV_per_atom": 0, "magnetic_order": "none"}, "notes_on_the_results": {"notes": ["The remaining notes are on the crystal's structure and ground state.", "Learned potentials relaxed some other structures of this formula and put them higher, and DFT didn't calculate them, so one may still be lower."]}, "run_times": {"this_property": ["Our DFT code, r²SCAN DFPT permittivity and Born charges with their ground state (16 atoms, 45 k-points, 45-point k-mesh for the density and further k-points of its own for the field's response): 8 s on 16 vCPUs (AMD EPYC).", "pydefect, image-charge correction: 1 s on 4 vCPUs (AMD EPYC).", "Its runs, timed or not, include those on its reference."]}}